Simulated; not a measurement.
{"formula": "CoFe2O4", "space_group": "Fd-3m", "property": "orbital make-up of the electronic states", "method": {"name": "r²SCAN+U (U = 2.3 eV on Co and 2.5 eV on Fe), with Löwdin's projections of the states", "program": "our DFT code", "known_error": "In our tests on eleven compounds of Cr to Ni, VASP's U, which acts on other orbitals than our DFT code's, gave the d states 1 to 9 points more of the valence edge, in one made the lowest empty state another band's, and moved the d states' centre up by up to 0.4 eV and the anion's p down by up to 0.6 in the five where those were compared, while another choice of orbitals often changes a share by 10 to 60% of itself."}, "notes": ["Our DFT code projects the states on free atoms' orbitals, made orthogonal by Löwdin's method, and our own script averages over energy, so counts and shares are approximate.", "A shell's centre is the mean energy of the middle 80% of its filled states, over all its element's atoms, and its marks are the means around their 10% and 90% points. Its count includes its share of the bonds, so a formally empty shell has one too.", "What a shell has below the lowest energy that is counted, as in the 2s bands of N, O and F, is left out, so its count can be short.", "Energies are from the valence-band top, and states are counted down to −12 eV. A shell may have gaps between its marks, so its centre is a mean and needn't be a level. Weight in a distant band can pull a mark far out, and the centre too.", "The U lowers the filled states of the shell that it acts on and raises the empty ones, so these figures depend on its size.", "The shares of the highest filled and the lowest empty state are means over any states that are degenerate with them. Those within 0.3 eV can differ, since a flatter band nearby can outweigh that state.", "The rest of the states lies in shells that aren't named, such as most elements' outer s, or in no orbital, as between the atoms. Most metals' empty p shells aren't projected on, so their neighbours' counts and shares take in part of that weight.", "The remaining notes are on the crystal's structure and ground state.", "In our tests on oxides, the gap in r²SCAN with a U missed measured ones by 0.5 eV on average, and was about as often too wide as too narrow.", "r²SCAN+U can choose the wrong magnetic order, or give one to a crystal that really has none."], "caution": "The crystal's structure or ground state is in some doubt; see the notes after the results.", "structure": {"origin_choice": 2, "cell": {"a": 8.453}, "sites": [["Co", "8a", 0.125, 0.125, 0.125], ["Fe", "16d", 0.5, 0.5, 0.5], ["O", "32e", 0.2598, 0.2598, 0.2598]], "relaxed_in": "r²SCAN+U (U = 2.3 eV on Co and 2.5 eV on Fe)", "starting_structure": "a calculated one from the Materials Project"}, "values": {"filled_shells": {"Co 3d": {"electrons_per_atom": 7.2, "centre_eV": -3.08, "lower_mark_eV": -5.8, "upper_mark_eV": -0.8}, "Fe 3d": {"electrons_per_atom": 5.7, "centre_eV": -6.5, "lower_mark_eV": -8.0, "upper_mark_eV": -2.7}, "O 2p": {"electrons_per_atom": 5.2, "centre_eV": -3.86, "lower_mark_eV": -6.7, "upper_mark_eV": -1.5}}, "shares_within_0.3_eV_of_the_valence_band_top_percent": {"O 2p": 54, "Co 3d": 36, "Fe 3d": 10, "the rest": 1}, "shares_within_0.3_eV_of_the_conduction_band_bottom_percent": {"Fe 3d": 95, "O 2p": 3, "the rest": 1}, "shares_of_the_highest_filled_state_percent": {"O 2p": 57, "Co 3d": 30, "Fe 3d": 11, "the rest": 1}, "shares_of_the_lowest_empty_state_percent": {"Fe 3d": 98, "Co 3d": 1, "the rest": 1}, "other_spins_edge_below_the_valence_band_top_eV": 0.84, "other_spins_edge_above_the_conduction_band_bottom_eV": 2.23, "top_and_bottom_have_opposite_spins": true}, "ground_state": {"method": "r²SCAN+U", "program": "our DFT code", "energy_above_hull_meV_per_atom": 11, "magnetic_order": "ferrimagnetic"}, "notes_on_the_results": {"notes": ["The remaining notes are on the crystal's structure and ground state.", "The crystal lies 11 meV per atom above another structure of this formula, one from the Materials Project in space group Imma.", "The electrons with a U may settle in several states, and this is the lowest that a search found in this cell."]}, "run_times": {"this_property": ["Our DFT code, r²SCAN+U single point with density of states (14 atoms, 6×6×6 k-mesh, 12×12×12 k-mesh for the density of states, spin-polarised): 12 s on 16 vCPUs (AMD EPYC)."]}}